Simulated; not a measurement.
{"formula": "CuSeS", "space_group": "Pmn2_1", "property": "optical response and colour of a metal", "method": {"name": "r²SCAN", "program": "dft", "known_error": "In our tests on 21 metals, its reflectance near 633 nm missed the measured one by 4 percentage points in the median, but by 19 to 28 in copper, TiN and AuAl₂, and in an earlier test by 38 in VN."}, "notes": ["The spectrum is that of independent particles, without local fields or spin–orbit coupling. The free electrons' damping isn't calculated, but taken as 0.1 eV. The transitions between bands are smeared by 0.1 eV, and their lifetimes, which would smooth peaks and dips, are left out.", "A reflectance is a flat surface's at normal incidence, and the colour is that of its mirror reflection in daylight. They and ε are means over polarisations. The film is free-standing and has that mean ε, and the sunlight is AM1.5G. The sphere is far smaller than the wavelength, and a value for a range is a mean over photon energy. The dip is the lowest clear local minimum from 390 to 750 nm, and its place is only rough.", "r²SCAN puts the filled d bands of Cu too high, so any transitions from them begin too low, in a true metal by some tenths of an eV.", "The lowest plasmon is taken as the first energy at which ε₁ rises through zero with an ε₂ under 2, or under 5 if that zero is sharp. The strongest peak of energy loss can lie far higher. Over 8 eV ε₁ often grazes zero, so the plasmon can be many eV wide, and another zero could have counted. Its energy hasn't been tested against measurement."], "values": {"unscreened_plasma_energy_of_free_electrons_eV": 4.74, "least_unscreened_plasma_energy_over_polarisations_eV": 4.03, "polarisation_of_plasmon_and_onset": "along c", "lowest_plasmon_eV": 19.61, "interband_onset_eV": null, "reflectance_percent": {"450 nm": 31, "550 nm": 21, "633 nm": 20, "650 nm": 24}, "permittivity_at_633_nm": {"ε1": 1.5, "ε2": 2.7}, "dip_in_reflectance": {"wavelength_nm": 600, "reflectance_percent": 17}, "interband_ε2": {"0.5 eV": 15, "0.75 eV": 17, "1 eV": 10, "1.25 eV": 5.9, "1.5 eV": 4.2, "2 eV": 2.5, "3 eV": 8.9, "5 eV": 6.4}, "colour_CIELAB": {"L*": 53, "a*": 3, "b*": -15, "C*": 15}, "sunlight_absorbed_by_an_opaque_piece_percent": 52, "daylight_through_a_10_nm_film_percent": 67, "width_of_hyperbolic_range_eV": 0.0, "absorption_of_a_small_sphere_in_water_um2_per_um3": {"400 to 700 nm": 18, "700 to 1350 nm": 19}, "mean_interband_ε2_from_800_to_2500_nm": 10}, "structure": {"cell": {"a": 3.662, "b": 6.047, "c": 4.862}, "sites": [["Cu", "2a", 0, 0.2276, 0], ["Se", "2a", 0, 0.6411, 0.1686], ["S", "2a", 0, 0.8604, 0.8099]], "relaxed_in": "r²SCAN", "starting_structure": "a calculated one from the Open Quantum Materials Database"}, "ground_state": {"method": "r²SCAN", "program": "dft", "energy_above_hull_meV_per_atom": 49, "magnetic_order": "none"}, "notes_on_the_results": {"notes": ["The free electrons' plasma energy is 4.74 eV (4.7 along a, 4.0 along b and 5.4 along c). The plasmon is given for light polarised along c, where the crystal conducts best. That polarisation's ε₁ first rises through zero at 1.81 eV, but with an ε₂ of 3.6 that is too damped to count as a plasmon. With such a loss a zero counts only if its width is under a fifth of its energy, and this one's width is 0.54 eV. The lowest zero that is sharp, or has little loss, is the plasmon at 19.61 eV. By axis, the lowest plasmons are: 2.01 eV along a, none under 8 eV (a zero at 1.76 eV is too damped) along b and none under 8 eV (a zero at 1.81 eV is too damped) along c.", "Up to 8 eV, the mean ε₂ of the transitions between bands has local peaks of 9.1 at 3.1 eV and 8.9 at 7.0 eV. For light polarised along c, the ε₂ of the transitions between bands is already over 1 at 0.3 eV, the lowest energy that is looked at, so no onset is given. A clear window, in which it stays under 1 just above the plasmon, is looked for only where the plasmon lies under 5 eV.", "At 633 nm, by axis, ε is −0.65 + 2.2i along a, 3.1 + 3.1i along b and 2.1 + 3.0i along c. Depending on the polarisation, it reflects 29% along a, 16% along b and 16% along c, a contrast of 13 points.", "Between 0.5 and 5 eV, a small sphere of it in water absorbs with its most prominent peak at 1.72 eV, where its cross-section for each volume is 42 μm² per μm³ and ε is −3.7 + 3.0i for the polarisation that absorbs most. The sphere's plasmon needs ε₁ near −3.5 and a small ε₂.", "From 7.13 eV to 8 eV, the highest that is looked at, ε₁ is negative for one polarisation and positive for another, and that is the widest of several such stretches. But to count as hyperbolic it has to be larger in size than ε₂ in both, and no such range is 0.05 eV wide. Within that stretch it comes nearest at 7.99 eV, where ε is 1.7 + 5.8i along a, −0.33 + 7.1i along b and −2.0 + 7.3i along c."]}, "run_times": {"this_property": ["r²SCAN single point with independent-particle optics (6 atoms, 540 k-points, 270-point k-mesh for the optics, 75 bands, k·p interpolation between the k-points): 72 s on 4 vCPUs (AMD EPYC)."]}}